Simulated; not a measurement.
{"formula": "RhSe", "space_group": "Cmcm", "property": "optical response and colour of a metal", "method": {"name": "r²SCAN+rVV10", "program": "dft", "known_error": "In our tests on 21 metals, its reflectance near 633 nm missed the measured one by 4 percentage points in the median, but by 19 to 28 in copper, TiN and AuAl₂, and in an earlier test by 38 in VN."}, "notes": ["The spectrum is that of independent particles, without local fields or spin–orbit coupling. The free electrons' damping isn't calculated, but taken as 0.1 eV. The transitions between bands are smeared by 0.1 eV, and their lifetimes, which would smooth peaks and dips, are left out.", "A reflectance is a flat surface's at normal incidence, and the colour is that of its mirror reflection in daylight. They and ε are means over polarisations. The film is free-standing and has that mean ε, and the sunlight is AM1.5G. The sphere is far smaller than the wavelength, and a value for a range is a mean over photon energy. The dip is the lowest clear local minimum from 390 to 750 nm, and its place is only rough.", "Local fields would change ε most for light polarised perpendicular to its layers.", "The lowest plasmon is taken as the first energy at which ε₁ rises through zero with an ε₂ under 2, or under 5 if that zero is sharp. The strongest peak of energy loss can lie far higher. Over 8 eV ε₁ often grazes zero, so the plasmon can be many eV wide, and another zero could have counted. Its energy hasn't been tested against measurement."], "caution": "The crystal's structure or ground state is in some doubt; see the notes after the results.", "structure": {"cell": {"a": 3.906, "b": 11.295, "c": 3.847}, "sites": [["Rh", "4c", 0, 0.246, 0.25], ["Se", "4c", 0, 0.6185, 0.25]], "relaxed_in": "r²SCAN+rVV10", "starting_structure": "a calculated one from the Alexandria database"}, "values": {"unscreened_plasma_energy_of_free_electrons_eV": 3.92, "least_unscreened_plasma_energy_over_polarisations_eV": 3.37, "polarisation_of_plasmon_and_onset": "along c", "lowest_plasmon_eV": 14.82, "interband_onset_eV": null, "reflectance_percent": {"450 nm": 42, "550 nm": 37, "633 nm": 34, "650 nm": 34}, "permittivity_at_633_nm": {"ε1": 4.3, "ε2": 10}, "dip_in_reflectance": {"wavelength_nm": 640, "reflectance_percent": 34}, "interband_ε2": {"0.5 eV": 27, "0.75 eV": 19, "1 eV": 19, "1.25 eV": 18, "1.5 eV": 13, "2 eV": 10, "3 eV": 12, "5 eV": 5.1}, "colour_CIELAB": {"L*": 68, "a*": -4, "b*": -5, "C*": 6}, "sunlight_absorbed_by_an_opaque_piece_percent": 52, "daylight_through_a_10_nm_film_percent": 36, "width_of_hyperbolic_range_eV": 0.79, "absorption_of_a_small_sphere_in_water_um2_per_um3": {"400 to 700 nm": 16, "700 to 1350 nm": 11}, "mean_interband_ε2_from_800_to_2500_nm": 19}, "ground_state": {"method": "r²SCAN+rVV10", "program": "dft", "energy_above_hull_meV_per_atom": 181, "magnetic_order": "none"}, "notes_on_the_results": {"notes": ["The free electrons' plasma energy is 3.92 eV (4.0 along a, 3.4 along b and 4.3 along c). The plasmon is given for light polarised along c, where the crystal conducts best. That polarisation's ε₁ first rises through zero at 1.69 eV, but with an ε₂ of 15 that is too damped to count as a plasmon. The lowest zero that is sharp, or has little loss, is the plasmon at 14.82 eV. By axis, the lowest plasmons are: none under 8 eV (a zero at 0.95 eV is too damped) along a, 1.84 eV along b and none under 8 eV (a zero at 1.69 eV is too damped) along c.", "Up to 8 eV, the mean ε₂ of the transitions between bands has local peaks of 14 at 2.5 eV and 6.8 at 6.0 eV. For light polarised along c, the ε₂ of the transitions between bands is already over 1 at 0.3 eV, the lowest energy that is looked at, so no onset is given. A clear window, in which it stays under 1 just above the plasmon, is looked for only where the plasmon lies under 5 eV.", "At 633 nm, by axis, ε is 7.2 + 12i along a, 2.0 + 3.1i along b and 3.8 + 15i along c. Depending on the polarisation, it reflects 39% along a, 17% along b and 45% along c, a contrast of 28 points.", "Between 0.5 and 5 eV, a small sphere of it in water absorbs with its most prominent peak at 4.48 eV, where its cross-section for each volume is 104 μm² per μm³ and ε is −3.5 + 2.7i for the polarisation that absorbs most. The sphere's plasmon needs ε₁ near −3.5 and a small ε₂.", "From 3.78 eV to 4.57 eV the crystal is hyperbolic: ε₁ is negative for one polarisation and positive for another, and in both larger in size than ε₂. The loss matters least at 4.04 eV, where ε is −7.3 + 5.2i along a, 5.3 + 2.0i along b and −6.7 + 6.3i along c. Its lower end is set by the negative ε₁, and just beyond it ε is −11 + 11i along a. Its upper end is set by the negative ε₁, and just beyond it ε is −2.5 + 2.6i along c.", "The remaining notes are on the crystal's structure and ground state.", "Another structure of this formula, one from Alexandria in space group R3m, lies 119 meV per atom below the crystal.", "Another structure of this formula, one from the Materials Project in space group P6_3/mmc, lies 56 meV per atom below the crystal."]}, "run_times": {"this_property": ["r²SCAN+rVV10 single point with independent-particle optics (4 atoms, 672 k-points, 336-point k-mesh for the optics, 69 bands, k·p interpolation between the k-points): 39 s on 4 vCPUs (Intel Xeon)."]}}